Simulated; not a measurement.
{"step": "CH2NCH2* → CH2NCH* + H*", "face": "η₂-CuAl(001)", "about": "Part of a network of reactions for the thermal atomic layer deposition of CuAl on itself. The slab was cut from the crystal at rev-vdW-DF2's lattice (a = 12.064, b = 4.085, c = 6.914 Å), and is 11.3 Å thick, with its lowest 70% of atoms held and Al and Cu outermost. That cell is monoclinic, with β = 124.9°. In rev-vdW-DF2 it had the lowest surface energy of 43 endings of 6 low-index faces that aren't polar, each in its smallest cell, at chemical potentials midway between those of the film's equilibria with its two neighbouring solids. In rev-vdW-DF2's tests of this slab with Cl, CO and an adatom, a finer k-mesh than the energies' moved an energy of adsorption by up to 0.02 eV (1.6%), a wider cell (where the site was the same) by 0.01 eV (1.1%), and more held layers by 0.05 eV (3.6%), where the percentages are of those energies' mean size. The film is taken to be this form of the crystal, though it may grow in another, or be amorphous.", "method": "Plane-wave PAW DFT in our DFT code. rev-vdW-DF2 made the structures and vibrations, from starts that learned potentials proposed, and r²SCAN+rVV10, optB88-vdW and RPBE are single points on those structures. optB88-vdW is close kin to rev-vdW-DF2, so their agreement shows little, and RPBE has no dispersion, so it binds large fragments too weakly. A star marks what is adsorbed. Each fragment is alone in its cell on a clean face, where a film that grows is crowded and rough. Energies are electronic, with no zero-point energy unless they say so. The slab is Al60Cu55, with its lowest 80 atoms held, in a cell of 1.23 nm² by 27.5 Å, with a dipole correction. Its k-mesh is 2×2 shifted for structures and 3×3 shifted for energies, which are extrapolated from a Gaussian smearing of 0.2 eV. Each energy had a search for lower electronic states. rev-vdW-DF2's also tested for a magnet, and the other methods have spin only where it found one. Wavenumbers are with the slab held still, so by the reduced mass the stretch of a bond to one of its atoms is too low, by up to about half where that atom is much the lighter. Reactants and products are each at their lowest found, and apart, from runs that aren't among those timed here. Atoms count as bonded within 1.22 times the sum of their covalent radii plus 0.1 Å, and hollows of different stacking aren't told apart.", "search": "The learned potential PET-MAD began 18 scans and 40 guesses with the bonds half made, and refined the lowest, which it also tried at 24 other places. Another learned potential climbed from 32 copies of the lowest tops. DFT tried 1 of the lowest paths, and a lower one may exist. Moves between sites and conformers are taken to be faster than the step. One calculator jumped between all these structures, which is the likely cause of any warning on its trajectory's energy.", "known_errors": ["Against 15 barriers of small molecules on Ru, Rh, Ir and NiAl, derived from measurements (three are those of functionals that match molecular beams, one of them RPBE), the mean absolute error was 0.41 eV (46% of the mean size) in rev-vdW-DF2, 0.50 (55%) in r²SCAN+rVV10, 0.35 (39%) in optB88-vdW and 0.16 (18%) in RPBE. On average rev-vdW-DF2 put the 7 from the gas 0.56 eV (77%) too low, the 5 splittings on the surface 0.29 eV (31%) too low and the 3 recombinations 0.28 eV (22%) too high. In rev-vdW-DF2, 29 differences between them of over 0.2 eV (0.87 on average) were 58% off, and 86% had the right sign. So rev-vdW-DF2 missed our pass mark (0.2 eV and 25%, with differences under 50% off and 85% right in sign). RPBE met it. Trends between faces are barely tested. No measured case had a halogen, a precursor or a large ligand, or was on Mo or a silicide.", "A random 162 steps were searched again on PET-MAD alone, about three times as hard and from another seed. In rev-vdW-DF2 its top was over 0.1 eV lower (about 14% of a typical barrier) in 24, and that much higher in 11. Only 10 of the lower ones were converged saddles that lead to the products, and those were at most 0.5 eV lower.", "As a test of the program alone, VASP made r²SCAN+rVV10 single points on the same structures for 1099 steps of smaller fragments without spin. Its barriers differed from our DFT code's by a mean 0.004 eV (0.6% of their mean size), and by at most 0.03."], "outcome": "On the lowest proposed path DFT couldn't converge this step's saddle, so the barrier is only an estimate, which may be too high or too low. The top is no stationary point: DFT relaxed it with its reacting coordinates held where PET-MAD's path was highest, and with springs on any other bond within the adsorbate that was about to part. ", "reaction_energy_eV": {"rev-vdW-DF2": 0.52, "r²SCAN+rVV10": 0.57, "optB88-vdW": 0.43, "RPBE": 0.54, "range": "0.14 eV, 27% of their mean size (0.14 eV without RPBE)", "signs": "agree"}, "in_rev-vdW-DF2": {"apart": {"CH2NCH2*": "C to 1 Al (×2); N to 1 Al", "CH2NCH*": "C to 1 Al (×2); N to 1 Al", "H*": "H to 1 Al"}, "at_the_top": {"bonds_to_the_slab_Å": {"C1–Al(s)": [2.02], "H2–Cu(s)": [1.56], "N4–Al(s)": [1.97], "C5–Al(s)": [2.12]}, "own_bonds_Å": {"C1–H3": 1.11, "C1–N4": 1.32, "N4–C5": 1.45, "C5–H6": 1.1, "C5–H7": 1.1}, "bader_charge_e": -1.94, "bader_charges_e": {"C1": -0.03, "H2": -0.34, "H3": 0.02, "N4": -1.39, "C5": -0.21, "H6": 0.01, "H7": 0.01}, "work_function_eV": {"clean": 4.09, "with_it": 4.08}, "d_band_centre_of_the_bonded_atoms_when_clean_eV": -3.45, "largest_move_of_a_slab_atom_Å": 0.43, "wavenumbers_cm-1": "101i 194 232 280 339 379 439 460 607 705 824 917 1054 1134 1275 1383 1402 1613 2908 2930 3005", "structure_Å": "C1 0.00 0.00 1.88; H2 -1.27 -1.52 1.23; H3 -0.42 -0.48 2.78; N4 -0.52 1.18 1.60; C5 -1.86 1.50 2.03; H6 -2.01 2.57 2.20; H7 -2.16 0.90 2.91; Al(s) 0.54 -1.12 0.29; Cu(s) -2.04 -1.46 -0.13; Al(s) 0.19 2.26 0.11; Al(s) -2.94 0.90 0.30"}}, "run_times": ["a search for a fragment's poses with the learned potential PET-MAD (122 atoms): 1,481 s on 16 vCPUs (Intel Xeon).", "a search for a step's saddles with the learned potential PET-MAD (122 atoms): 1,626 s on 16 vCPUs (AMD EPYC).", "rev-vdW-DF2 search for a saddle and its ends in our DFT code, with the learned potential PET-MAD choosing the steps (122 atoms): 2,245 s on 16 vCPUs (AMD EPYC).", "rev-vdW-DF2 relaxation of a slab in our DFT code (115 atoms): 109 s on 16 vCPUs (Intel Xeon).", "rev-vdW-DF2 single point on a slab in our DFT code, with a search for lower electronic states, 3 runs (115 to 122 atoms): 61 to 696 s each on 16 vCPUs (Intel Xeon).", "r²SCAN+rVV10 single point on a slab in our DFT code, with a search for lower electronic states, 2 runs (115 to 122 atoms): 171 to 411 s each on 16 vCPUs (AMD EPYC).", "optB88-vdW single point on a slab in our DFT code, with a search for lower electronic states, 2 runs (115 to 122 atoms): 82 to 266 s each on 16 vCPUs (Intel Xeon).", "RPBE single point on a slab in our DFT code, with a search for lower electronic states, 2 runs (115 to 122 atoms): 43 to 93 s each on 16 vCPUs (AMD EPYC).", "searches for saddles and their ends with a learned potential, and not DFT (122 atoms): 30 s on one shared H100.", "rev-vdW-DF2 force constants of an adsorbate by finite differences in our DFT code, 2 runs (122 atoms): 480 to 723 s each on 16 vCPUs (AMD EPYC, Intel Xeon)."]}